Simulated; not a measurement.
{"formula": "Pt3Te4", "space_group": "R-3m", "property": "optical response and colour of a metal", "method": {"name": "r²SCAN+rVV10", "program": "dft", "known_error": "In our tests on 21 metals, its reflectance near 633 nm missed the measured one by 4 percentage points in the median, but by 19 to 28 in copper, TiN and AuAl₂, and in an earlier test by 38 in VN."}, "notes": ["The spectrum is that of independent particles, without local fields or spin–orbit coupling. The free electrons' damping isn't calculated, but taken as 0.1 eV. The transitions between bands are smeared by 0.1 eV, and their lifetimes, which would smooth peaks and dips, are left out.", "A reflectance is a flat surface's at normal incidence, and the colour is that of its mirror reflection in daylight. They and ε are means over polarisations. The film is free-standing and has that mean ε, and the sunlight is AM1.5G. The sphere is far smaller than the wavelength, and a value for a range is a mean over photon energy. The dip is the lowest clear local minimum from 390 to 750 nm, and its place is only rough.", "Local fields would change ε most for light polarised perpendicular to its layers.", "The lowest plasmon is taken as the first energy at which ε₁ rises through zero with an ε₂ under 2, or under 5 if that zero is sharp. The strongest peak of energy loss can lie far higher. Over 8 eV ε₁ often grazes zero, so the plasmon can be many eV wide, and another zero could have counted. Its energy hasn't been tested against measurement."], "structure": {"cell": {"a": 3.996, "c": 35.966}, "sites": [["Pt", "3a", 0, 0, 0], ["Pt", "6c", 0, 0, 0.1464], ["Te", "6c", 0, 0, 0.2949], ["Te", "6c", 0, 0, 0.4459]], "relaxed_in": "r²SCAN+rVV10", "starting_structure": "a measured one from the Crystallography Open Database"}, "values": {"unscreened_plasma_energy_of_free_electrons_eV": 4.47, "least_unscreened_plasma_energy_over_polarisations_eV": 3.08, "polarisation_of_plasmon_and_onset": "across c", "lowest_plasmon_eV": 19.56, "interband_onset_eV": null, "reflectance_percent": {"450 nm": 63, "550 nm": 67, "633 nm": 64, "650 nm": 64}, "permittivity_at_633_nm": {"ε1": -7.6, "ε2": 28}, "dip_in_reflectance": {"wavelength_nm": 700, "reflectance_percent": 63}, "interband_ε2": {"0.5 eV": 32, "0.75 eV": 48, "1 eV": 41, "1.25 eV": 49, "1.5 eV": 35, "2 eV": 27, "3 eV": 8.4, "5 eV": 6.8}, "plasmonic_quality_−ε1/ε2_at_633_nm": 0.27, "colour_CIELAB": {"L*": 85, "a*": -2, "b*": 3, "C*": 4}, "sunlight_absorbed_by_an_opaque_piece_percent": 35, "daylight_through_a_10_nm_film_percent": 19, "width_of_hyperbolic_range_eV": 0.0, "absorption_of_a_small_sphere_in_water_um2_per_um3": {"400 to 700 nm": 17, "700 to 1350 nm": 3.7}, "mean_interband_ε2_from_800_to_2500_nm": 43}, "ground_state": {"method": "r²SCAN+rVV10", "program": "dft", "energy_above_hull_meV_per_atom": 0, "magnetic_order": "none"}, "notes_on_the_results": {"notes": ["The free electrons' plasma energy is 4.47 eV (5.0 across c and 3.1 along c). The plasmon is given for light polarised across c, where the crystal conducts best. That polarisation's ε₁ first rises through zero at 1.00 eV, but with an ε₂ of 44 that is too damped to count as a plasmon. The lowest zero that is sharp, or has little loss, is the plasmon at 19.56 eV.", "Up to 8 eV, the mean ε₂ of the transitions between bands has local peaks of 50 at 1.2 eV and 7.9 at 5.4 eV. For light polarised across c, the ε₂ of the transitions between bands is already over 1 at 0.3 eV, the lowest energy that is looked at, so no onset is given. A clear window, in which it stays under 1 just above the plasmon, is looked for only where the plasmon lies under 5 eV.", "At 633 nm, depending on the polarisation, it reflects 65% across c and 62% along c, a contrast of 4 points by the unrounded values.", "Between 0.5 and 5 eV, a small sphere of it in water absorbs with its most prominent peak at 4.28 eV, where its cross-section for each volume is 67 μm² per μm³ and ε is −1.3 + 5.8i for the polarisation that absorbs most. The sphere's plasmon needs ε₁ near −3.5 and a small ε₂.", "From 0.44 eV to 0.99 eV, ε₁ is negative for one polarisation and positive for another, and that is the widest of several such stretches. But to count as hyperbolic it has to be larger in size than ε₂ in both, and no such range is 0.05 eV wide. Within that stretch it comes nearest at 0.51 eV, where ε is −37 + 58i across c and 17 + 26i along c."]}, "run_times": {"this_property": ["r²SCAN+rVV10 single point with independent-particle optics (7 atoms, 432 k-points, 62 empty bands): 19 min on 4 vCPUs (AMD EPYC)."]}}